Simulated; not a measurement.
{"formula": "CsLiRuF6", "space_group": "P312", "property": "magnetic ordering temperature, exchange couplings and magnons", "method": {"name": "r²SCAN fit to collinear orders' energies, with a classical Monte Carlo", "program": "The DFT code and UppASD 6.0.2", "known_error": "On insulators in our tests, it came within a quarter of the measured ordering temperature for 8 of 17, and was mostly too high."}, "notes": ["These values belong to the calculated collinear order, which may well not be the real one, and another order would have others.", "The couplings are from the energies of collinear orders, with the relaxed crystal held. 16 runs were made, in cells of up to 36 atoms. The k-meshes have 30 to 75 points.", "The model leaves out anisotropy, which can hold a collinear order against a small gain.", "The Curie–Weiss temperature is much rougher than an ordering temperature, and can have the wrong sign where couplings compete.", "A coupling's neighbours are the number of such pairs that an atom of its first site has, on average.", "With the same couplings, quantum spins S would have mean-field and Curie–Weiss temperatures (S + 1)/S times as large as these classical ones.", "The remaining notes are on the crystal's structure and ground state.", "r²SCAN can choose the wrong magnetic order, or give one to a crystal that really has none."], "caution": "Some of these results are doubtful; see the notes after them.", "structure": {"cell": {"a": 5.287, "c": 6.569}, "sites": [["Cs", "1a", 0, 0, 0], ["Li", "1d", "1/3", "2/3", 0.5], ["Ru", "1f", "2/3", "1/3", 0.5], ["F", "6l", 0.3788, 0.0152, 0.6625]], "relaxed_in": "r²SCAN", "starting_structure": "a calculated one from the Alexandria database"}, "values": {"curie_temperature_K": null, "mean_field_temperature_K": null, "curie_weiss_temperature_K": 0.55, "model_keeps_the_order": false, "magnon_bandwidth_meV": null, "mean_spins_with_what_they_induce_μB": {"Ru": 2.0}, "chief_couplings": [{"pair": "Ru–Ru", "distance_Å": 5.29, "neighbours": 6, "J_meV": 0.03}, {"pair": "Ru–Ru", "distance_Å": 6.57, "neighbours": 2, "J_meV": 0.0}, {"pair": "Ru–Ru", "distance_Å": 8.43, "neighbours": 6, "J_meV": -0.01}, {"pair": "Ru–Ru", "distance_Å": 8.43, "neighbours": 6, "J_meV": 0.0}, {"pair": "Ru–Ru", "distance_Å": 9.16, "neighbours": 6, "J_meV": 0.0}]}, "ground_state": {"method": "r²SCAN", "program": "dft", "energy_above_hull_meV_per_atom": 32, "magnetic_order": "ferromagnetic", "kind_of_order_is_decided_in_this_method": false}, "notes_on_the_results": {"notes": ["They are fitted to E = −Σ J e·e over pairs of unit vectors, so a positive J favours parallel spins. There are 5 couplings, out to 9.2 Å, which take in those of longer bonds. The fit misses the energies by 0.00 meV per spin, where those energies span 0.18 meV per spin. One of the orders lies 0.07 meV per spin below the calculated order.", "All of one atom's couplings add up to: Ru +0.14 meV.", "Cooled in UppASD, the model ends in another collinear order, 0.07 meV per spin below this order. That gain is 48.4% of the cooled state's energy. In that state the Ru–Ru pairs at 6.57 Å that are parallel in this order have a mean cosine of −1.00, and the Ru–Ru pairs at 8.43 Å that are parallel in this order have a mean cosine of −1.00.", "In a classical Monte Carlo (UppASD) the cooled state orders at 0.84 K, against 1.1 K in mean field. Since that state isn't the collinear order that was calculated, neither of its temperatures is given as a value.", "The remaining notes are on the crystal's structure and ground state.", "The magnetic order is undecided, since the lowest states are too close to rank with confidence.", "Without a U, the gap in r²SCAN of a compound with moments on an open d shell can be several times too narrow.", "The ground state leaves out spin–orbit coupling, which is strong on Ru, and can change or remove the moments, and with them the order and any gap."]}, "run_times": {"this_property": ["r²SCAN single point, 14 runs (spin-polarised): from 19 s (18 atoms, 60 k-points) to 91 s (36 atoms, 36 k-points) on 16 vCPUs (Intel Xeon), summing to 9.1 min.", "r²SCAN single point, 2 runs (18 atoms, 75 k-points, spin-polarised): 39 to 46 s each on 4 vCPUs (Intel Xeon).", "UppASD, classical Heisenberg Monte Carlo temperature scan with the model's ground state (1 spin and 13 couplings per cell, supercells of some thousands of spins): 26 s on 16 vCPUs (Intel Xeon).", "Together these used 2.6 vCPU-hours."]}}